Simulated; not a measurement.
{"formula": "MnVO4", "space_group": "Cmcm", "property": "effective masses", "method": {"name": "r²SCAN+U without spin–orbit coupling or phonons, as the bare bands' conductivity masses, averaged over each edge's carriers at 300 K", "program": "The DFT code and BoltzTraP2 26.3.1", "known_error": "We have no test on magnets, whose masses depend strongly on the functional and the U."}, "notes": ["A carrier's mass is the harmonic mean over directions.", "The distance to the next band is the least at one k-point, among the states within 0.1 eV of the edge.", "The moments are held in their order, which a real crystal may have lost at 300 K. Another order, even of nearly the same energy, can halve or double a heavy mass.", "Values are capped at 50 mₑ. A heavier mass is only rough, and the interpolation's noise can make it far too light.", "These masses can depend strongly on the U, and with the same U two codes differed by a quarter in one of our tests. Real carriers in such a crystal may hop as small polarons, which are left out.", "The remaining notes are on the crystal's structure and ground state.", "In our tests on oxides, the gap in r²SCAN with a U missed measured ones by 0.5 eV on average, and was about as often too wide as too narrow.", "r²SCAN+U can choose the wrong magnetic order, or give one to a crystal that really has none."], "caution": "Some of these results are doubtful; see the notes after them.", "structure": {"cell": {"a": 5.591, "b": 8.122, "c": 6.339}, "sites": [["Mn", "4a", 0, 0, 0], ["V", "4c", 0, 0.3521, 0.25], ["O", "8f", 0, 0.2286, 0.0365], ["O", "8g", 0.2425, 0.9739, 0.25]], "relaxed_in": "r²SCAN+U (U = 1.7 eV on Mn and 1 eV on V)", "starting_structure": "a calculated one from the Materials Project"}, "values": {"electron_mass_mₑ": 2.7, "electron_masses_by_direction_mₑ": {"along c": 1.2, "along b": 4.2, "along a": "over 50"}, "electron_density_of_states_mass_mₑ": 4.6, "effective_density_of_conduction_states_at_300_K_per_cm3": 2.5e+20, "distance_to_the_next_conduction_band_of_its_spin_eV": 0.71, "hole_mass_mₑ": 1.8, "hole_masses_by_direction_mₑ": {"along c": 0.88, "along a": 2.1, "along b": 19}, "hole_density_of_states_mass_mₑ": 2.2, "effective_density_of_valence_states_at_300_K_per_cm3": 8.4e+19, "distance_to_the_next_valence_band_of_its_spin_eV": 0.56}, "ground_state": {"method": "r²SCAN+U", "program": "dft", "energy_above_hull_meV_per_atom": 19, "magnetic_order": "antiferromagnetic"}, "notes_on_the_results": {"notes": ["Electrons: 1.18 mₑ along c, 4.19 along b and 150 along a, with a harmonic mean of 2.75. Their density-of-states mass, with all bands and valleys, is 4.59 mₑ. At the edge's own wavevector, the next band of its spin lies 1.03 eV higher. Among the states within 0.1 eV of the edge, that vertical distance falls to about 0.71 eV.", "The gap of these bands, 0.42 eV, is well under HSE06's, 1.67, but HSE06 can overstate the gaps of such compounds, so either may be the nearer.", "The real crystal may be a metal, without these band edges.", "The magnetic cell is twice as large as the crystal's primitive cell. That folds the bands, so the next band can be the same one, brought from another wavevector.", "The remaining notes are on the crystal's structure and ground state.", "Another structure of this formula, one from the Materials Project in space group Imma, lies 13 meV per atom below the crystal."]}, "run_times": {"this_property": ["r²SCAN+U single point with band energies, 5 runs (24 atoms, 144 k-points, spin-polarised): from 18 s (bands at 45 k-points) to 61 s (bands at 320 k-points) on 16 vCPUs (AMD EPYC), summing to 3.4 min.", "BoltzTraP2, band interpolation and Boltzmann transport (24 atoms, 4 bands, 494 irreducible k-points): 4 s on 4 vCPUs (AMD EPYC).", "Together these used 55 vCPU-minutes."]}}